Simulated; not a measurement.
{"material": "P-3m1 Ag₂F(10-10) on Fm-3m LaBi(100)", "family": "joints between two conductors", "design": {"substrate": "LaBi", "film": "Ag2F", "fit": 1}, "method": "One abrupt interface between two stoichiometric slabs in vacuum, at 0 K, with the film strained to the substrate. Indices are on the axes of each space group's standard setting. Each crystal was relaxed beforehand in r²SCAN+rVV10 in VASP. The learned potential PET-MAD ranked its faces and endings, and with D3 chose the arrangement, and but for magnetic metals and some other magnets set the film's thinning and inner displacements and each slab's far face, which DFT holds as they are. r²SCAN+rVV10 in our DFT code (PAW, 480 eV, dipole correction) relaxed up to 6 Å on each side of the interface, and the same atoms of each slab alone, for up to three pairs of endings. The values are those of the pair with the highest work of separation less the cost of its two cuts, which is the potential's less what the bare slabs gain in DFT.", "check_against_measurements": {"summary": "The works were compared with published values for 30 pairs. The 6 pairs of solid elements, whose values rest on estimated surface energies, were 0.27 J/m² off (root mean square), but the 24 of a metal on a carbide, nitride or boride, mostly measured as liquid drops and then raised by 28% (the median by which the solid metals' calculated surface energies exceed their liquids' measured surface tensions), were 1.3 J/m² too high on average, and their differences hardly beat predicting none (1.15 against 1.26 J/m²). The work functions of 41 faces, nearly all of elements, were 0.31 eV off, and 0.11 eV too low on average. Works between other compounds, and the distance, are unchecked. About a fifth of the library was added after this comparison: most of its magnets, ordered alloys and semimetals, every crystal of over 24 atoms, and those with Pr, Nd or a noble gas.", "properties": {"work of separation": {"bar": "missed, with an error in a change of 1.18 J/m², against a bar of 0.45 and 1.44 for predicting no change", "least_change_taken_as_resolved": "1.45 J/m²"}, "contact potential": {"bar": "missed, with an error in a change of 0.41 eV, against a bar of 0.30 and 0.82 for predicting no change", "least_change_taken_as_resolved": "0.45 eV"}}}, "warnings": ["Nothing tests how far the two crystals would react in time, or whether this interface could be grown. Other faces, endings or oxygen contents can give very different values."], "caution": "Some of these results are doubtful; see the notes after them.", "substrate": {"formula": "LaBi", "space_group": "Fm-3m", "lattice_lengths_A": [6.63, 6.63, 6.63], "face": "(100)", "cells_in_the_ending": 1, "outer_planes_before_relaxing": "LaBi, LaBi at 3.3 Å", "on_the_relaxed_bare_face": "each element's outermost atom lies at a depth of 0.0 Å for Bi and 0.2 Å for La", "bare_work_function_eV": 3.84}, "film": {"formula": "Ag2F", "space_group": "P-3m1", "lattice_lengths_A": [2.97, 2.97, 5.714], "face": "(10-10)", "cells_in_the_ending": 1, "outer_planes_before_relaxing": "Ag, F at 0.9 Å, Ag at 1.7 Å, Ag at 2.6 Å", "on_the_relaxed_bare_face": "each element's outermost atom lies at a depth of 0.0 Å for F and 0.2 Å for Ag", "note": "The lattice lengths are the unstrained crystal's, and the bare levels the strained film's.", "bare_work_function_eV": 5.07}, "fit": "5 cells of Ag₂F(10-10) on 4 of LaBi(100), with [1-21-3] along [001], in 87.9 Å² and 107 atoms; the film is strained by +3.8% and −0.2% in the plane and −2.2% along its normal", "values": {"work_of_separation_J_per_m2": 1.82, "shortest_distance_across_A": 2.23, "contact_potential_eV": 1.24}, "standard_errors": {"contact_potential_eV": 0.08}, "definitions": {"work_of_separation_J_per_m2": "The energy to part the interface into two relaxed slabs, with the film still strained.", "shortest_distance_across_A": "The shortest distance between an atom of the substrate and one of the film.", "contact_potential_eV": "The film's work function less the substrate's, on the bare faces that join.", "standard_errors": "Rough allowances for tied endings, a field in a slab, charge in r²SCAN's bands or a semimetal's gap on the k-mesh. They aren't statistical, and leave out the method's own error."}, "search": ["the learned potential PET-MAD, with D3's dispersion, relaxed 32 placings, and has a work of separation of 1.91 J/m² for this one", "LaBi ends, before relaxing and in one cell of its face, in LaBi, LaBi at 3.3 Å", "Ag₂F ends, before relaxing and in one cell of its face, in Ag, F at 0.9 Å, Ag at 1.7 Å, Ag at 2.6 Å"], "other_endings": [], "bonding": "shortest distance across 2.23 Å (F–La, the film's atom first); contacts within 1.17 times their covalent radii and 0.7 Å of both atoms' shortest: F–La 8.0 per nm² at 2.23–2.43 Å, Ag–Bi 5.7 per nm² at 2.73–2.97 Å", "structure": {"cell_A": [[4.688, 4.688, 0.0], [-9.376, 9.376, 0.0], [0.0, 0.0, 38.4]], "symbols": "La Bi La Bi La Bi La Bi La Bi La Bi La Bi La Bi La Bi La Bi La Bi La Bi La Bi La Bi La Bi La Bi Ag F Ag Ag F Ag Ag F Ag Ag F Ag Ag F Ag Ag F Ag Ag F Ag Ag F Ag Ag F Ag Ag F Ag Ag F Ag Ag F Ag Ag F Ag Ag F Ag Ag F Ag Ag F Ag Ag F Ag Ag F Ag Ag F Ag Ag F Ag Ag F Ag Ag F Ag Ag F Ag Ag F Ag Ag F Ag", "substrate_atoms": 32, "positions_from_the_learned_potential_A": [[-2.35, 7.05, 7.45], [-0.0, 4.7, 7.32], [-4.69, 4.7, 10.61], [-2.35, 7.04, 10.66], [-2.29, 7.12, 13.9], [-4.57, 4.75, 13.96], [-4.21, 4.96, 17.71], [-2.1, 7.51, 17.01], [-7.04, 7.05, 7.45], [-4.69, 4.7, 7.32], [-4.69, 9.39, 10.61], [-7.04, 7.04, 10.66], [-6.93, 7.1, 13.92], [-4.62, 9.48, 13.96], [-4.43, 9.7, 17.62], [-6.61, 7.23, 17.04], [2.34, 2.36, 7.45], [-4.69, 9.39, 7.32], [-0.0, 0.01, 10.61], [2.34, 2.35, 10.66], [2.28, 2.28, 13.97], [-4.74, 13.97, 13.99], [-4.84, 13.7, 17.62], [1.99, 2.14, 17.21], [-2.35, 2.36, 7.45], [-0.0, 0.02, 7.32], [-0.0, 4.7, 10.61], [-2.35, 2.35, 10.66], [2.31, 6.96, 13.99], [-0.08, 4.64, 13.98], [-0.26, 4.63, 17.38], [2.21, 6.73, 17.17], [-4.61, 10.6, 30.89], [-6.77, 11.44, 31.08], [-2.08, 11.44, 30.0], [-3.47, 9.42, 28.66], [-5.75, 10.19, 28.23], [-6.76, 8.29, 27.2], [-3.75, 10.89, 26.29], [-5.92, 11.66, 25.44], [-6.17, 6.89, 24.69], [-3.14, 9.49, 23.82], [-5.26, 10.34, 22.73], [-6.5, 8.38, 22.24], [-3.52, 10.97, 21.36], [-4.31, 9.07, 19.78], [-6.27, 7.24, 19.76], [3.83, 4.04, 30.89], [1.66, 4.88, 31.08], [-7.71, 9.57, 30.0], [-4.41, 12.23, 28.66], [2.69, 3.63, 28.23], [1.68, 1.72, 27.2], [-4.69, 13.7, 26.29], [2.52, 5.1, 25.44], [-7.13, 9.74, 24.7], [-4.09, 12.31, 23.87], [3.2, 3.79, 22.68], [-7.45, 11.22, 22.23], [-8.98, 9.05, 21.45], [-4.62, 11.69, 18.91], [-7.09, 9.93, 19.69], [-1.79, 2.16, 30.89], [0.73, 7.69, 31.08], [0.73, 3.0, 30.0], [-0.66, 0.98, 28.66], [1.75, 6.44, 28.23], [0.74, 4.54, 27.2], [-0.94, 2.45, 26.29], [-3.1, 3.22, 25.44], [1.3, 3.18, 24.69], [-0.36, 1.09, 23.82], [2.29, 6.57, 22.54], [0.94, 4.61, 22.19], [-0.63, 2.54, 21.23], [3.7, 4.79, 19.68], [1.53, 3.28, 19.78], [-2.73, 4.98, 30.89], [-4.9, 5.82, 31.08], [-0.21, 5.81, 30.0], [-1.59, 3.79, 28.66], [-3.87, 4.57, 28.23], [-0.2, 7.35, 27.2], [-1.88, 5.26, 26.29], [-4.04, 6.04, 25.44], [0.37, 5.98, 24.66], [-1.31, 3.87, 23.8], [-3.39, 4.64, 22.62], [0.02, 7.43, 22.1], [-1.58, 5.3, 21.27], [-2.07, 4.76, 18.84], [1.5, 6.14, 19.89], [-3.67, 7.79, 30.89], [-5.84, 8.63, 31.08], [-1.14, 8.63, 30.0], [-2.53, 6.6, 28.66], [-4.81, 7.38, 28.23], [-1.14, 10.16, 27.2], [-2.81, 8.08, 26.29], [-4.98, 8.85, 25.44], [-0.55, 8.78, 24.65], [-2.23, 6.67, 23.79], [-4.39, 7.48, 22.74], [-0.92, 10.2, 22.11], [-2.63, 8.14, 21.36], [-4.44, 5.54, 19.83], [-0.91, 7.32, 19.48]], "relaxed_positions_A": [[-2.35, 7.05, 7.45], [-0.0, 4.7, 7.32], [-4.69, 4.7, 10.61], [-2.35, 7.04, 10.66], [-2.31, 7.11, 13.9], [-4.62, 4.77, 13.97], [-4.21, 5.04, 17.66], [-2.07, 7.59, 17.03], [-7.04, 7.05, 7.45], [-4.69, 4.7, 7.32], [-4.69, 9.39, 10.61], [-7.04, 7.04, 10.66], [-6.99, 7.1, 13.91], [-4.64, 9.47, 13.98], [-4.41, 9.78, 17.6], [-6.6, 7.33, 17.06], [2.34, 2.36, 7.45], [-4.69, 9.39, 7.32], [-0.0, 0.01, 10.61], [2.34, 2.35, 10.66], [2.31, 2.32, 13.95], [-4.74, 14.03, 14.0], [-4.89, 13.74, 17.57], [1.98, 2.14, 17.21], [-2.35, 2.36, 7.45], [-0.0, 0.02, 7.32], [-0.0, 4.7, 10.61], [-2.35, 2.35, 10.66], [2.29, 7.01, 13.97], [-0.06, 4.65, 13.96], [-0.28, 4.65, 17.3], [2.2, 6.77, 17.21], [-4.61, 10.58, 30.86], [-6.78, 11.42, 31.05], [-2.08, 11.42, 29.96], [-3.47, 9.39, 28.63], [-5.75, 10.17, 28.19], [-6.76, 8.26, 27.17], [-3.75, 10.87, 26.26], [-5.92, 11.64, 25.41], [-6.19, 6.87, 24.66], [-3.14, 9.47, 23.78], [-5.24, 10.35, 22.76], [-6.5, 8.38, 22.22], [-3.49, 10.94, 21.33], [-4.3, 9.14, 19.78], [-6.21, 7.22, 19.76], [3.83, 4.02, 30.86], [1.66, 4.86, 31.05], [-7.71, 9.54, 29.96], [-4.41, 12.21, 28.63], [2.69, 3.61, 28.19], [1.67, 1.7, 27.17], [-4.69, 13.68, 26.26], [2.52, 5.08, 25.41], [-7.14, 9.72, 24.67], [-4.08, 12.29, 23.83], [3.21, 3.77, 22.7], [-7.46, 11.18, 22.19], [-8.98, 9.01, 21.39], [-4.64, 11.77, 18.88], [-7.05, 9.88, 19.65], [-1.79, 2.14, 30.86], [0.72, 7.67, 31.05], [0.73, 2.98, 29.96], [-0.66, 0.96, 28.63], [1.75, 6.42, 28.19], [0.74, 4.51, 27.17], [-0.94, 2.43, 26.26], [-3.1, 3.2, 25.41], [1.28, 3.14, 24.67], [-0.36, 1.05, 23.78], [2.31, 6.56, 22.56], [0.95, 4.56, 22.18], [-0.62, 2.51, 21.16], [3.67, 4.83, 19.66], [1.57, 3.26, 19.76], [-2.73, 4.95, 30.86], [-4.9, 5.8, 31.05], [-0.21, 5.79, 29.96], [-1.6, 3.77, 28.63], [-3.87, 4.55, 28.19], [-0.2, 7.33, 27.17], [-1.88, 5.24, 26.26], [-4.04, 6.01, 25.41], [0.35, 5.94, 24.65], [-1.31, 3.85, 23.75], [-3.36, 4.66, 22.6], [0.01, 7.4, 22.13], [-1.51, 5.3, 21.17], [-2.07, 4.75, 18.78], [1.51, 6.13, 19.9], [-3.67, 7.77, 30.86], [-5.84, 8.61, 31.05], [-1.15, 8.61, 29.96], [-2.53, 6.58, 28.63], [-4.81, 7.36, 28.19], [-1.14, 10.14, 27.17], [-2.82, 8.05, 26.26], [-4.98, 8.83, 25.41], [-0.57, 8.74, 24.64], [-2.22, 6.63, 23.75], [-4.37, 7.49, 22.76], [-0.92, 10.18, 22.12], [-2.61, 8.1, 21.31], [-4.45, 5.49, 19.83], [-0.81, 7.38, 19.46]], "largest_force_eV_per_A": 0.032}, "notes_on_the_results": {"warnings": ["LaBi has few states at its Fermi level, which its faces, strain or doping can therefore move, and it's calculated without spin–orbit coupling. On this k-mesh its slab shows a gap of 0.16 eV, within which that level is unsure, and the standard errors allow half of it.", "The joined cell has rearranged, moving an atom of F in Ag₂F by 2.4 Å, and another search could end elsewhere.", "The crystals have begun to react or mix, and the values include that. These atoms have lost at least half of their shortest bonds to their own crystal, and are bonded to the other: 1 Ag of Ag₂F (from F to Bi) and 1 F of Ag₂F (from Ag to La).", "Alone, the slab of Ag₂F has rearranged, moving an atom of Ag by 1.2 Å. Its bare levels are that slab's, and the work is measured against it."]}, "run_times": ["structure search with the learned potential PET-MAD and D3 (107 atoms): 273 s on 16 vCPUs (AMD EPYC).", "r²SCAN+rVV10 relaxation of a slab in our DFT code, 3 runs (32 to 107 atoms): 40 to 394 s each on 16 vCPUs (AMD EPYC).", "r²SCAN+rVV10 single point of a slab in our DFT code (107 atoms): 338 s on 60 vCPUs (Intel Xeon).", "r²SCAN+rVV10 single point of a slab in our DFT code, 2 runs (32 to 75 atoms): 68 to 248 s each on 16 vCPUs (AMD EPYC, Intel Xeon)."]}